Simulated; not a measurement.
{"formula": "ScTa2C2", "space_group": "C2/c", "property": "relaxed structure and formation energy", "method": {"name": "r²SCAN", "program": "dft", "known_error": "On alloys and other crystals with few anions or none in our tests, it missed measured formation enthalpies by 0.05 eV per atom and volumes by 1.5% on average. Its competing phases and elements may have used any of our builds. Put on one zero, their energies agreed within 0.13 meV per atom in nine of ten, but about one magnetic run in fifty ended in another state."}, "notes": ["A learned potential took the relaxation's first steps, and DFT finished it. No distortion of lower symmetry was looked for, except any that an order of spins or orbitals brings, so the crystal may be unstable against one.", "The values with spin–orbit coupling rest on a further run, with no atom moved. All the others leave it out.", "The hull is built from a list of measured and predicted phases of these elements, in the same method. Most of those were relaxed by a learned potential and then loosely by DFT, which in a few left the potential's cell as it was.", "In our tests the cohesive energies of 22 transition metals missed by 0.4 eV per atom on average, and a compound carries its elements' errors in proportion.", "The states at the Fermi level are averaged over about 0.1 eV.", "A label such as Ta1 counts that element's sites, in the structure's order.", "The formation energy is relative to hcp Sc (ferromagnetic in r²SCAN, unlike the real metal; the moments lower that metal by about 40 meV per Sc atom), bcc Ta and graphite.", "Our list of phases has no other structure of this formula, so none was compared."], "values": {"formation_energy_eV_per_atom": -0.67, "energy_above_hull_meV_per_atom": 79, "cohesive_energy_eV_per_atom": 7.7, "band_gap_eV": 0.0, "states_at_fermi_level_per_eV_per_atom": 0.37, "unenhanced_sommerfeld_coefficient_mJ_per_K2_per_mol_of_atoms": 0.87, "density_g_per_cm3": 10.54, "volume_Å3_per_atom": 13.58, "magnetic_order": "none", "formation_energy_with_spin_orbit_eV_per_atom": -0.672, "band_gap_with_spin_orbit_eV": 0.0, "states_at_fermi_level_with_spin_orbit_per_eV_per_atom": 0.34, "dimensions_of_bonding": 3, "is_polar": false, "nearest_neighbours_Å": {"Ta–C": 2.09, "Sc–C": 2.27}, "neighbours": {"Sc": "4 C (2 at 2.27 and 2 at 2.33 Å), 10 Ta at 3.08 to 3.38 Å and 2 Sc at 3.17 Å", "Ta1": "4 C (2 at 2.09 and 2 at 2.23 Å), 7 Ta at 3.00 to 3.33 Å and 5 Sc (2 at 3.08, 2 at 3.16 and 1 at 3.38 Å)", "Ta2": "4 C (2 at 2.19 and 2 at 2.23 Å), 7 Ta at 3.01 to 3.33 Å and 5 Sc (1 at 3.08, 2 at 3.16 and 2 at 3.22 Å)", "C": "4 Ta (1 at 2.09, 1 at 2.19 and 2 at 2.23 Å) and 2 Sc at 2.27 and 2.33 Å"}, "lowest_mixture_of_other_formulas": [{"formula": "Sc2Ta3C4", "space_group": "C2/m", "share_of_atoms": 0.45, "formation_energy_eV_per_atom": -0.798, "structure_is_by_analogy": true}, {"formula": "Ta2C", "space_group": "P-3m1", "share_of_atoms": 0.3, "formation_energy_eV_per_atom": -0.698, "structure_is_from": "the Materials Project"}, {"formula": "Sc2TaC2", "space_group": "C2/c", "share_of_atoms": 0.25, "formation_energy_eV_per_atom": -0.724, "structure_is_from": "Alexandria"}], "energy_above_that_mixture_meV_per_atom": 79}, "structure": {"cell": {"a": 5.529, "b": 9.469, "c": 5.535, "beta": 110.41}, "sites": [["Sc", "4e", 0, 0.082, 0.25], ["Ta", "4e", 0, 0.4387, 0.25], ["Ta", "4e", 0, 0.7563, 0.25], ["C", "8f", 0.2397, 0.4129, 0.0017]], "relaxed_in": "r²SCAN", "before_relaxation": {"source": "a calculated one from the Alexandria database", "space_group": "C2/c", "cell": {"a": 5.556, "b": 9.505, "c": 5.548, "beta": 110.43}, "sites": [["Sc", "4e", 0, 0.0818, 0.25], ["Ta", "4e", 0, 0.4379, 0.25], ["Ta", "4e", 0, 0.756, 0.25], ["C", "8f", 0.2402, 0.413, 0.0019]]}}, "notes_on_the_results": {"notes": ["Through its 4 C, Sc shares edges with 2 Sc and 3 Ta, and corners with 10 Ta. Through its 4 C, Ta1 shares edges with 2 Sc and 3 Ta, and corners with 4 Sc and 6 Ta (Ta–C–Ta 95 to 177°). Through its 4 C, Ta2 shares edges with 1 Sc and 3 Ta, and corners with 6 Sc and 6 Ta (Ta–C–Ta 95 to 177°).", "No lower state came from starting with parallel or opposed spins."]}, "run_times": {"relaxation_and_ground_state": ["The learned potential PET-MAD, first guess at the structure, which DFT may not use (10 atoms): 11 s on 4 vCPUs (AMD EPYC).", "r²SCAN single point, 4 runs (10 atoms): from 10 s (252 k-points, light settings) to 12 s (288 k-points, light settings) on 4 vCPUs (AMD EPYC), summing to 44 s.", "r²SCAN single point, 9 runs: from 7 s (10 atoms, 252 k-points, spin-polarised, light settings) to 38 s (20 atoms, 147 k-points, spin-polarised, light settings) on 16 vCPUs, summing to 2.2 min.", "r²SCAN relaxation (10 atoms, 256 k-points, 6 steps): 10 s on 16 vCPUs (AMD EPYC).", "r²SCAN single point with band energies (10 atoms, 7×7×7 k-mesh, bands at 476 k-points): 10 s on 16 vCPUs (AMD EPYC).", "r²SCAN single point with density of states (10 atoms, 135 k-points, 1,080-point k-mesh for the density of states): 8 s on 16 vCPUs (AMD EPYC).", "r²SCAN+SOC single point with density of states (10 atoms, 135 k-points, 1,080-point k-mesh for the density of states): 21 s on 16 vCPUs (AMD EPYC).", "Together these used 51 vCPU-minutes."]}}